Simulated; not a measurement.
{"property": "adsorption energy", "adsorbate": "SiMe2Cl2", "adsorbate_name": "dichlorodimethylsilane", "adsorbate_formula": "C2H6Cl2Si", "surface": "bare Ru(0001)", "series": ["Adsorption of the methylchlorosilanes on bare Ru(0001), changing the number of Cl", "Adsorption of SiMe2Cl2 on the close-packed faces of bare metals, changing the metal", "Adsorption of SiMe2Cl2 on the metals, nitrides and oxides that meet in selective deposition, changing the surface", "Adsorption of SiMe2Cl2 on Ru(0001), changing how the surface is ended"], "definition": "The energy of the slab with one adsorbate, less those of the relaxed clean slab and the free adsorbate, so that a negative one means binding. It has no zero-point, thermal or spin–orbit term.", "method": "Plane-wave PAW DFT, with a dipole correction and Gaussian smearing of 0.2 eV, extrapolated to none. r²SCAN+rVV10 relaxed the slabs at a cutoff of 570 eV with a shifted 2×2 mesh, and their energies are single points with a shifted 3×3 mesh. rev-vdW-DF2 and vdW-DF2 each relaxed the lowest structure and its references again, with no search of its own (so a looser form may be lower in it) and with the slab scaled to its own lattice, at 510 eV (570 for vdW-DF2). The free adsorbate is in a box, at Γ with 0.01 eV of smearing, relaxed from a conformer that the learned potential OrbMol chose. The DFT code's cutoffs are the middle of a smooth edge, and its single points have its search for lower electronic states. The slab's runs have no spin.", "slab": "The slab was cut from the bulk crystal, with 4 atomic layers. The lowest 2 are held at the bulk's places. Its cell has 64 Ru, and one adsorbate on one side, which is 0.99 per nm².", "search": "The learned potential PET-MAD with D3 and another learned potential proposed poses from 240 starts and 48 further moves. DFT took a few steps in 13 trials, and went on to relax 6. The search was for the whole molecule, and didn't look for its reactions, whose products may lie much lower. Starts were put in contact, so a barrier may lie between the gas and a structure here.", "known_errors": "Against 16 measured energies of NH₃ and small organic molecules on Cu, Ag, Au and Pt, r²SCAN+rVV10 failed our check. It missed them by 0.22 eV on average (31% of their mean), always binding too strongly, and changes between like cases by 0.22 eV (42%). The other methods' errors in the energies were 11% in rev-vdW-DF2, 34% in vdW-DF2 and 55% in RPBE (4 cases). None of those adsorbates had Cl or Si. Against the RPA on its own structures, on Cu, Ru, Mo and TiN, r²SCAN+rVV10 bound molecules more strongly by 0.42 eV on average (44%, in 38 cases), and atoms and radicals by 0.45 eV (12%, in 17). rev-vdW-DF2 did so by 21% and 13%. In 70 random cases, two searches that were at least as thorough as this one differed by over 0.05 eV in five (by up to 1.2 eV, or about 50%), and in a sixth only one of them found a minimum with the molecule whole. So a lower structure is missed in a few per cent or more. In 25 cases, 1.3 to 2 times the area moved the energy by 0.02 eV on average (1%), and 0.19 at most. On ten metallic faces two more held layers moved CO's and O's energies by 0.06 eV on average (2%), and by 0.13 at most.", "adsorption_energy_eV": {"r²SCAN+rVV10": -0.9, "rev-vdW-DF2": -0.71, "vdW-DF2": -0.45}, "agreement": "The 3 functionals agree on the sign. They span 0.45 eV, or 50% of r²SCAN+rVV10's value.", "lower_product_from_another_start": {"about": "So in r²SCAN+rVV10 the whole adsorbate is at best metastable. The barrier to this wasn't calculated and may be high, and other products may lie lower.", "binding": "It is split into C2H6ClSi (bonded to the surface's Ru) and Cl (bonded to the surface's Ru). Within the adsorbate 1 Si–Cl bond opened.", "energy_from_the_same_zero_eV": {"r²SCAN+rVV10": -2.76, "rev-vdW-DF2": -2.43, "vdW-DF2": -1.53}}, "log10_of_the_desorption_rate_per_s": {"about": "Only an estimate, which takes the binding energy for the barrier. Its prefactor of 1e16 per second is assumed, and could be off by two or three powers of ten. Each 0.1 eV of error in the energy is about another, and r²SCAN+rVV10 mostly binds too strongly, so the true rate is probably higher, and may lie outside the range. A reaction may come first.", "150 °C": {"r²SCAN+rVV10": 5, "range_over_the_functionals": [5, 11]}, "300 °C": {"r²SCAN+rVV10": 8, "range_over_the_functionals": [8, 12]}}, "in_r²SCAN+rVV10": {"geometry": {"about": "A bond here is a distance within 0.4 Å of the sum of two covalent radii, or 0.3 Å with H.", "binding": "2 of its Cl are each bonded to 1 Ru of the surface.", "bonds_to_the_surface": {"adsorbate Cl (which had bonds to 1 Si) to surface Ru": {"ang": [2.62, 2.62], "bond_index_ICOBI": [0.17, 0.17]}}, "height_of_its_lowest_Cl_over_the_outermost_Ru_ang": 2.64, "its_most_changed_bonds_free_and_adsorbed_ang": {"Si–Cl": [[2.058, 2.087], [2.059, 2.087]], "Si–C": [[1.847, 1.836], [1.848, 1.846]]}, "largest_move_in_the_slab_but_for_H_ang": {"Ru": 0.05}, "shortest_distance_to_its_periodic_images_ang": 7.03}, "parts_of_the_energy_eV": {"straining_the_slab": 0.07, "straining_the_adsorbate": 0.03, "joining_the_two_in_those_shapes": -1.0}, "rVV10's_term_within_the_whole_eV": -0.55, "bader_charges_e": {"net_on_the_adsorbate's_atoms": 0.01, "at_its_closest_bonds_before_and_after": {"adsorbate Cl (which had bonds to 1 Si)": [-0.79, -0.77], "surface Ru": [-0.06, 0.02]}}, "dipole_of_the_free_adsorbate_debye": 2.35, "work_function_clean_and_covered_eV": [5.15, 3.49], "d_band_centre_of_the_clean_site_from_the_fermi_level_eV": {"Ru": -1.59}, "other_relaxed_structures": [{"binding": "1 of its Cl is bonded to 1 Ru of the surface.", "closest_bonds": ["adsorbate Cl (which had bonds to 1 Si) to surface Ru, 2.56 Å"], "energy_from_the_same_zero_eV": -0.81}], "structure": {"about": "In Å, from the slab's nearest atom, with z along the outward normal.", "cell_ang": [[10.788, 0.0, 0.0], [-5.394, 9.343, 0.0], [0.0, 0.0, 27.0]], "adsorbate": ["Si 0.00 1.76 3.65", "C 0.00 2.51 5.34", "H -0.88 2.19 5.89", "H 0.89 2.19 5.89", "H 0.01 3.60 5.28", "C 0.00 -0.08 3.60", "H 0.88 -0.47 4.10", "H 0.00 -0.46 2.57", "H -0.90 -0.47 4.09", "Cl 1.67 2.51 2.64", "Cl -1.66 2.52 2.64"], "nearest_atoms_of_the_slab": ["Ru 0.00 0.00 0.00", "Ru 1.37 2.37 0.05", "Ru -1.36 2.37 0.05", "Ru 1.36 -2.30 0.00", "Ru -1.35 -2.30 0.00", "Ru 4.07 2.37 0.00", "Ru -4.07 2.37 0.00", "Ru -2.71 4.73 0.00", "Ru 2.71 4.73 0.00", "Ru 2.71 0.01 0.00", "Ru -2.71 0.01 0.00", "Ru 0.01 4.74 0.00"]}}, "as_the_other_functionals_relaxed_it": {"rev-vdW-DF2": {"lattice_longer_by_percent": 0.5, "bond_from_its_Cl_to_Ru_ang": 2.62}, "vdW-DF2": {"lattice_longer_by_percent": 3.6, "binding": "No atom of it is within bonding distance of the surface, and it has no ordinary hydrogen bond.", "distance_from_its_Cl_to_Ru_ang": 3.26}}, "orbital_levels_from_the_vacuum_eV": {"about": "An empty level within 1.2 eV of the vacuum is left out.", "r²SCAN+rVV10": {"free_adsorbate": {"highest_filled": -7.6}}}, "runs_below": "They are those on the slab with its adsorbate, and any that ran out of memory. The references' had like inputs, and are left out with their warnings. The first steps were stopped after six on purpose, which the DFT code can call a failure.", "run_times": ["relaxations with a learned potential, and not DFT (75 atoms): 20 s on one shared H100.", "search for poses with the learned potential PET-MAD-S 1.6.0 and D3 (75 atoms): 612 s on 16 vCPUs (Intel Xeon).", "r²SCAN+rVV10 first steps from several poses in the DFT code, 4 runs (75 atoms): 435 to 1,212 s each on 8 vCPUs (AMD EPYC).", "r²SCAN+rVV10 relaxation, 4 runs (75 atoms): 93 to 316 s each on 8 vCPUs (AMD EPYC).", "r²SCAN+rVV10 single point, 3 runs (75 atoms): 297 to 855 s each on 8 vCPUs (AMD EPYC).", "rev-vdW-DF2 relaxation, 2 runs (75 atoms): 198 to 251 s each on 8 vCPUs (AMD EPYC, Intel Xeon).", "rev-vdW-DF2 single point, 2 runs (75 atoms): 78 to 103 s each on 8 vCPUs (AMD EPYC).", "vdW-DF2 relaxation, 2 runs (75 atoms): 639 to 799 s each on 8 vCPUs (AMD EPYC).", "vdW-DF2 single point, 2 runs (75 atoms): 95 to 96 s each on 8 vCPUs (AMD EPYC)."]}